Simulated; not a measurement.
{"formula": "Sc2NiSe", "space_group": "Cmcm", "property": "relaxed structure and formation energy", "method": {"name": "r²SCAN", "program": "dft", "known_error": "On compounds other than oxides and halides in our tests, it missed measured formation enthalpies by 0.06 eV per atom and volumes by 1.6% on average. Its competing phases and elements may have used any of our builds. Put on one zero, their energies agreed within 0.13 meV per atom in nine of ten, but about one magnetic run in fifty ended in another state."}, "notes": ["A learned potential took the relaxation's first steps, and DFT finished it. No distortion of lower symmetry was looked for, except any that an order of spins or orbitals brings, so the crystal may be unstable against one.", "The hull is built from a list of measured and predicted phases of these elements, in the same method. Most of those were relaxed by a learned potential and then loosely by DFT, which in a few left the potential's cell as it was.", "In our tests the cohesive energies of 22 transition metals missed by 0.4 eV per atom on average, and a compound carries its elements' errors in proportion.", "The states at the Fermi level are averaged over about 0.1 eV.", "A label such as Sc1 counts that element's sites, in the structure's order.", "The formation energy is relative to hcp Sc (ferromagnetic in r²SCAN, unlike the real metal; the moments lower that metal by about 40 meV per Sc atom), ferromagnetic fcc Ni and trigonal Se.", "Our list of phases has no other structure of this formula, so none was compared."], "structure": {"cell": {"a": 3.668, "b": 20.467, "c": 3.956}, "sites": [["Sc", "4c", 0, 0.059, 0.25], ["Sc", "4c", 0, 0.3348, 0.25], ["Ni", "4c", 0, 0.4629, 0.25], ["Se", "4c", 0, 0.1923, 0.25]], "relaxed_in": "r²SCAN", "before_relaxation": {"source": "a calculated one from the Alexandria database", "space_group": "Cmcm", "cell": {"a": 3.684, "b": 20.641, "c": 3.954}, "sites": [["Sc", "4c", 0, 0.0601, 0.25], ["Sc", "4c", 0, 0.3333, 0.25], ["Ni", "4c", 0, 0.4627, 0.25], ["Se", "4c", 0, 0.193, 0.25]]}}, "values": {"formation_energy_eV_per_atom": -1.12, "energy_above_hull_meV_per_atom": 40, "cohesive_energy_eV_per_atom": 4.93, "band_gap_eV": 0.0, "states_at_fermi_level_per_eV_per_atom": 0.74, "unenhanced_sommerfeld_coefficient_mJ_per_K2_per_mol_of_atoms": 1.75, "density_g_per_cm3": 5.09, "volume_Å3_per_atom": 18.56, "magnetic_order": "none", "dimensions_of_bonding": 3, "is_polar": false, "nearest_neighbours_Å": {"Ni–Ni": 2.49, "Sc–Ni": 2.62, "Sc–Se": 2.73}, "neighbours": {"Sc1": "6 Ni (2 at 2.69 and 4 at 2.73 Å), 1 Se at 2.73 Å and 8 Sc (2 at 3.12, 4 at 3.46 and 2 at 3.67 Å)", "Sc2": "1 Ni at 2.62 Å, 5 Se (4 at 2.75 and 1 at 2.92 Å) and 6 Sc (4 at 3.46 and 2 at 3.67 Å)", "Ni": "2 Ni at 2.49 Å and 7 Sc (1 at 2.62, 2 at 2.69 and 4 at 2.73 Å)", "Se": "6 Sc (1 at 2.73, 4 at 2.75 and 1 at 2.92 Å) [SeSc₆ octahedron, angles 78 to 102°]"}, "lowest_mixture_of_other_formulas": [{"formula": "NiSc6Se5", "space_group": "C2/m", "share_of_atoms": 0.6, "formation_energy_eV_per_atom": -1.623, "structure_is_by_analogy": true}, {"formula": "ScNi", "space_group": "Pm-3m", "share_of_atoms": 0.4, "formation_energy_eV_per_atom": -0.466, "structure_is_from": "the Materials Project"}], "energy_above_that_mixture_meV_per_atom": 40}, "notes_on_the_results": {"notes": ["Through its 1 Se, Sc1 shares corners with 5 Sc (Sc–Se–Sc 78 to 180°). Through its 5 Se, Sc2 shares edges with 8 Sc, and corners with 9 Sc (Sc–Se–Sc 78 to 180°). That count leaves out Ni.", "No lower state came from starting with parallel or opposed spins. The first, coarse run had moments, which died in the relaxation."]}, "run_times": {"relaxation_and_ground_state": ["The learned potential PET-OMat, first guess at the structure, which DFT may not use (8 atoms): 10 s on 4 vCPUs (AMD EPYC).", "r²SCAN single point, 9 runs (8 atoms): from 9 s (240 k-points, light settings) to 30 s (240 k-points, spin-polarised, light settings) on 4 vCPUs, summing to 3.2 min.", "r²SCAN single point, 2 runs (16 atoms, 120 k-points, spin-polarised, light settings): 19 to 20 s each on 16 vCPUs (AMD EPYC).", "r²SCAN relaxation, 3 runs (8 atoms): from 18 s (640 k-points, 5 steps) to 25 s (280 k-points, spin-polarised, 9 steps) on 16 vCPUs (AMD EPYC), summing to 66 s.", "r²SCAN single point with band energies (8 atoms, 384 k-points, bands at 270 k-points): 8 s on 16 vCPUs (AMD EPYC).", "Together these used 44 vCPU-minutes."]}}